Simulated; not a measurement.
{"formula": "Ag3TaS4", "space_group": "Pmn2_1", "property": "refractive index and optical absorption", "method": {"name": "r²SCAN by independent particles, moved to HSE06's gap, without excitons, local fields, phonons or spin–orbit coupling", "program": "dft", "known_error": "In our tests on 54 crystals with direct gaps over 1.2 eV, it missed the refractive index measured below the gap by 3% on average, while Abbe numbers were about a quarter too high, and absorption near the edge was often only half the measured."}, "notes": ["The onsets share the error of HSE06's gap. In our tests on nine compounds of Cu with an early transition metal, HSE06 was usually too wide, by 0.3 eV on average, and in two such oxides of Ag it was within 0.25.", "Coordinates of k are in the reciprocal axes of the conventional cell.", "The remaining notes are on the crystal's structure and ground state.", "r²SCAN puts Cu's and Ag's filled d levels too high, so such a compound's gap is typically 0.6 to 1.1 eV too narrow, and can close."], "values": {"refractive_index_at_long_wavelengths": 2.62, "electronic_permittivity": 6.85, "refractive_index_at_589_nm": 2.92, "refractive_index_at_589_nm_by_polarisation": {"along a": 2.86, "along b": 2.89, "along c": 2.99}, "birefringence_at_long_wavelengths": 0.088, "birefringence_at_589_nm": 0.127, "abbe_number": null, "onset_of_direct_absorption_at_1_per_μm_eV": 2.81, "onset_above_band_gap_eV": 0.39, "onset_of_direct_absorption_at_10_per_μm_eV": 2.92, "direct_absorption_at_589_nm_per_μm": 0, "efficiency_of_an_ideal_solar_cell_0.5_μm_thick_by_direct_absorption_percent": 6.1}, "structure": {"cell": {"a": 7.914, "b": 6.961, "c": 6.814}, "sites": [["Ag", "2a", 0, 0.1523, 0], ["Ag", "4b", 0.2487, 0.3227, 0.4922], ["Ta", "2a", 0, 0.823, 0.5134], ["S", "2a", 0, 0.1313, 0.6295], ["S", "2a", 0, 0.8251, 0.1794], ["S", "4b", 0.2378, 0.6675, 0.6234]], "relaxed_in": "r²SCAN", "starting_structure": "a calculated one from the Open Quantum Materials Database"}, "ground_state": {"method": "r²SCAN", "program": "dft", "energy_above_hull_meV_per_atom": 5, "magnetic_order": "none"}, "notes_on_the_results": {"notes": ["Every transition is moved up by 0.63 eV, which makes the least direct gap 2.63 eV, as in HSE06. The band gap in HSE06 is 2.42 eV, and without phonons nothing is absorbed between the two.", "The transition across r²SCAN's least direct gap, at the zone-boundary point k = (0, 0.5, 0), is forbidden or nearly so: its Kane energy 2|p|²/m is under 0.01 eV. The first transition at that point whose mean Kane energy is 1 eV or more lies 1.35 eV higher.", "Some polarisation reaches 1 per μm at 2.79 eV, and at 2.87 eV all of them do, a spread of 0.08 eV. By axis, it is first reached at 2.80 eV along a, 2.79 eV along b and 2.87 eV along c.", "Up to 10 eV, the mean ε₂, smoothed by 0.1 eV, has peaks of 9.2 at 3.3 eV, 9.2 at 4.5 eV and 5.5 at 8.9 eV.", "The mean index rises by 0.3541 from 656 to 486 nm, for an Abbe number of 5.4, which doesn't count, since the crystal absorbs at or near those wavelengths.", "Sunlight (AM1.5G) offers 7.3 mA/cm² above the band gap of 2.42 eV, of which a film 500 nm thick on a mirror, with no reflection at its front, absorbs 3.2 by direct transitions. With only the radiative loss of a perfect absorber with that gap, a film's efficiency would be 6.1%.", "The remaining notes are on the crystal's structure and ground state.", "The crystal lies 5 meV per atom above another structure of this formula, one built by analogy with a form of Cu₃TaS₄, in space group P-43m."]}, "run_times": {"this_property": ["HSE06 single point with band energies (16 atoms, 36 k-points, bands at 7 k-points): 29 s on 16 vCPUs (AMD EPYC).", "r²SCAN single point with independent-particle optics (16 atoms, 48 k-points, 24-point k-mesh for the optics, 174 bands, k·p interpolation between the k-points): 1.8 min on 4 vCPUs (Intel Xeon).", "r²SCAN single point with independent-particle optics (16 atoms, 48 k-points, 1 k-point for the optics, 38 empty bands): 53 s on 4 vCPUs (Intel Xeon).", "Together these used 18 vCPU-minutes."]}}